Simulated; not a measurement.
{"formula": "Ga2TiF8", "space_group": "C2/m", "property": "band gap", "method": {"name": "HSE06, without phonons or spin–orbit coupling, but for the values that name the coupling", "program": "dft", "known_error": "We have no test on such crystals, and in our tests on other compounds of early transition metals HSE06 was usually wider than the measured gap, mostly an edge of absorption, by 0.4 to 1.0 eV."}, "notes": ["Coordinates of k are in the reciprocal axes of the conventional cell."], "values": {"band_gap_eV": 3.18, "gap_type": "direct", "valence_top_at": "zone-boundary point k = (0.5, 0.5, −0.5)", "conduction_bottom_at": "zone-boundary point k = (0.5, 0.5, −0.5)", "least_direct_gap_eV": 3.18, "band_gap_with_spin_orbit_eV": 3.18}, "structure": {"cell": {"a": 8.358, "b": 6.844, "c": 5.111, "beta": 92.55}, "sites": [["Ga", "4i", 0.4448, 0, 0.7793], ["Ti", "2a", 0, 0, 0], ["F", "4i", 0.2053, 0, 0.8646], ["F", "4i", 0.3609, 0, 0.4353], ["F", "8j", 0.0649, 0.1973, 0.2379]], "relaxed_in": "r²SCAN+U (U = 1.4 eV on Ti)", "starting_structure": "a calculated one from the Alexandria database"}, "ground_state": {"method": "r²SCAN+U", "program": "dft", "energy_above_hull_meV_per_atom": 91, "band_gap_eV": 2.35, "magnetic_order": "none"}, "notes_on_the_results": {"notes": ["Spin–orbit coupling doesn't change the gap in r²SCAN on this structure, and so is taken not to change HSE06's."]}, "run_times": {"this_property": ["HSE06 single point with band energies (11 atoms, 75 k-points, bands at 5 k-points): 15 s on 16 vCPUs (AMD EPYC).", "r²SCAN single point, 2 runs (11 atoms): 6 s (72 k-points) and 18 s (288 k-points) on 4 vCPUs (AMD EPYC).", "r²SCAN single point with band energies (11 atoms, 72 k-points, bands at 129 k-points): 8 s on 16 vCPUs (AMD EPYC).", "r²SCAN single point with band energies (11 atoms, 72 k-points, bands at 24 k-points): 8 s on 4 vCPUs (AMD EPYC).", "r²SCAN+SOC single point with band energies (11 atoms, 72 k-points, with a search for the band edges over many further k-points): 9 s on 16 vCPUs (AMD EPYC).", "Together these used 11 vCPU-minutes.", "Of these, the runs added for a hybrid functional (methods run: HSE06) used 4.0 vCPU-minutes.", "Of these, the runs added for a study of the band edges with spin–orbit coupling (methods run: r²SCAN, r²SCAN+SOC) used 6.7 vCPU-minutes.", "A calculation may also rest on runs that weren't added for it."]}}